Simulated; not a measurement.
{"formula": "CuGa2O(SeO3)3", "space_group": "Pmna", "property": "magnetic ground state among collinear orders", "method": {"name": "r²SCAN", "program": "dft", "known_error": "On insulators without a U in our tests, it told rightly whether a magnet has a net moment or is an antiferromagnet in 124 of 135, missed measured ordered moments by 0.4 μB on average, and gave an order to 9 of 22 that really have none. Its competing phases and elements may have used any of our builds. Put on one zero, their energies agreed within 0.13 meV per atom in nine of ten, but about one magnetic run in fifty ended in another state."}, "notes": ["The moments are spins alone, and a site's is that within a sphere whose radius is about 0.4 of its atom's shortest bond.", "A label such as O1 counts that element's sites, in the structure's order.", "r²SCAN binds monovalent Cu in oxides too weakly against divalent Cu and the metal, by about 0.1 eV for each Cu atom in our test against measurement. So it makes Cu₂O unstable against CuO and Cu, though the real one is stable."], "caution": "Some of these results are doubtful; see the notes after them.", "values": {"magnetic_order": "antiferromagnetic", "kind_of_order_is_decided_in_this_method": false, "net_moment_μB_per_formula_unit": 0.0, "site_moments_μB": {"Cu": [0.68, -0.68], "O1": [0.09, -0.09], "O7": [0.06, -0.06]}, "list_of_orders": [{"order": "the ground state's order (spins opposed in none of the Cu–Cu pairs at 3.31 Å, all at 7.29 Å and all at 9.26 Å)", "energy_meV_per_magnetic_atom": -0.2}, {"order": "spins opposed in none of the Cu–Cu pairs at 3.31 Å, all at 7.29 Å and none at 9.26 Å", "energy_meV_per_magnetic_atom": -0.1}, {"order": "spins opposed in none of the Cu–Cu pairs at 3.31 Å, half at 7.29 Å and half at 9.26 Å", "energy_meV_per_magnetic_atom": -0.1}, {"order": "spins opposed in none of the Cu–Cu pairs at 3.31 Å, none at 7.29 Å and all at 9.26 Å", "energy_meV_per_magnetic_atom": 0.0}, {"order": "parallel spins", "energy_meV_per_magnetic_atom": 0}, {"order": "spins opposed in all of the Cu–Cu pairs at 3.31 Å, none at 7.29 Å and all at 9.26 Å", "energy_meV_per_magnetic_atom": 6.3}]}, "structure": {"cell": {"a": 6.625, "b": 9.745, "c": 13.103}, "sites": [["Cu", "4g", 0.25, 0.1641, 0.25], ["Ga", "4g", 0.25, 0.7203, 0.25], ["Ga", "4h", 0, 0.5079, 0.1236], ["Se", "4h", 0, 0.0518, 0.6202], ["Se", "4h", 0, 0.1952, 0.0318], ["Se", "4h", 0, 0.4253, 0.3662], ["O", "4h", 0, 0.0505, 0.2717], ["O", "4h", 0, 0.3319, 0.7974], ["O", "4h", 0, 0.3716, 0.2403], ["O", "4h", 0, 0.3758, 0.0159], ["O", "8i", 0.1976, 0.4618, 0.6324], ["O", "8i", 0.201, 0.1551, 0.6418], ["O", "8i", 0.2068, 0.1768, 0.1066]], "relaxed_in": "r²SCAN", "starting_structure": "a calculated one from the Materials Project"}, "ground_state": {"method": "r²SCAN", "program": "dft", "energy_above_hull_meV_per_atom": 11}, "notes_on_the_results": {"notes": ["By their coarse meshes of k-points, the list's energies can be several meV off.", "The magnetic order is undecided, since the lowest states are too close to rank with confidence. One of them has a net moment of 1.0 μB per formula unit, and the values are for another. Spins are parallel out to 6.63 Å, and opposed in all of the Cu–Cu pairs at 7.29 Å and in all at 8.01 Å. The spins form alternating (001) layers, 6.6 Å apart.", "This is the lowest state found from 17 collinear starts. The list's distances and energies, per Cu, are from rougher runs with fewer k-points, on the structure relaxed from parallel spins. With the full k-points, and relaxed only where that promised a gain, this state lies 0.2 meV per Cu below parallel spins. Relaxing this order promised next to no gain, so its structure is the one to which the parallel start relaxed. In the rougher runs, an opposed order at +3.1 meV per Cu has a gap in r²SCAN that is 0.25 eV wider than parallel spins'. The list leaves out further states, from +3.1 up.", "Without a U, the gap in r²SCAN of a compound with moments on an open d shell can be several times too narrow."]}}